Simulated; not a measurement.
{"formula": "Sr2Mg3Ga", "space_group": "R-3m", "property": "plasma frequency and Fermi velocity", "method": {"name": "r²SCAN", "program": "The DFT code and BoltzTraP2 26.3.1", "known_error": "In our tests on 28 metals, its plasma frequencies missed the measured ones by 13% in the median and were mostly too high, most of all in the magnets Fe and FeSn, at 1.7 and 2.6 times the measured."}, "notes": ["BoltzTraP2 interpolated the bands from 891 irreducible k-points. The sums over the Fermi surface are at 300 K, without spin–orbit coupling. The plasma frequency is Drude's, unscreened. All electrons are taken to have one mean free path λ, which isn't calculated. Correlations that make electrons heavier are left out."], "values": {"plasma_frequency_eV": 4.36, "rms_fermi_velocity_1e5_m_per_s": 5.67, "resistivity_times_mean_free_path_1e-16_ohm_m2": 15.5, "lowest_plasma_frequency_eV": 4.07, "highest_plasma_frequency_eV": 4.88, "resistivity_times_mean_free_path_along_best_axis_1e-16_ohm_m2": 13.4, "resistivity_times_mean_free_path_along_worst_axis_1e-16_ohm_m2": 16.8}, "structure": {"cell": {"a": 6.204, "c": 15.438}, "sites": [["Sr", "6c", 0, 0, 0.3723], ["Mg", "9d", 0.5, 0, 0.5], ["Ga", "3a", 0, 0, 0]], "relaxed_in": "r²SCAN", "starting_structure": "a calculated one from the Alexandria database"}, "ground_state": {"method": "r²SCAN", "program": "dft", "energy_above_hull_meV_per_atom": 60, "magnetic_order": "none"}, "notes_on_the_results": {"notes": ["The plasma frequency is 4.07 eV in the ab plane and 4.88 along c, with a root mean square of 4.36. On their own k-mesh, these sums have 0.65 states per eV and atom at the Fermi level.", "The resistivity times λ is 16.8 × 10⁻¹⁶ Ω m² in the ab plane and 13.4 along c, with a harmonic mean of 15.5."]}, "run_times": {"this_property": ["r²SCAN single point with band energies, 2 runs (6 atoms, 320 k-points): 10 s (bands at 49 k-points) and 16 s (bands at 146 k-points) on 4 vCPUs (AMD EPYC).", "r²SCAN single point with band energies, 5 runs (6 atoms, 320 k-points): from 9 s (bands at 891 k-points) to 11 s (bands at 320 k-points) on 16 vCPUs (AMD EPYC), summing to 52 s.", "BoltzTraP2, band interpolation and Boltzmann transport, 4 runs (6 atoms, 6 bands): from 6 s (49 irreducible k-points) to 11 s (891 irreducible k-points) on 4 vCPUs (AMD EPYC), summing to 33 s.", "Together these used 18 vCPU-minutes."]}}